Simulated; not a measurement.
{"formula": "CaPd5In2", "space_group": "I4/mmm", "property": "relaxed structure and formation energy", "method": {"name": "r²SCAN", "program": "dft", "known_error": "On alloys and other crystals with few anions or none in our tests, it missed measured formation enthalpies by 0.05 eV per atom and volumes by 1.5% on average. Its competing phases and elements may have used any of our builds. Put on one zero, their energies agreed within 0.13 meV per atom in nine of ten, but about one magnetic run in fifty ended in another state."}, "notes": ["A learned potential took the relaxation's first steps, and DFT finished it. No distortion of lower symmetry was looked for, except any that an order of spins or orbitals brings, so the crystal may be unstable against one.", "The hull is built from a list of measured and predicted phases of these elements, in the same method. Most of those were relaxed by a learned potential and then loosely by DFT, which in a few left the potential's cell as it was.", "In our tests the cohesive energies of 22 transition metals missed by 0.4 eV per atom on average, and a compound carries its elements' errors in proportion.", "The states at the Fermi level are averaged over about 0.1 eV.", "A label such as Pd1 counts that element's sites, in the structure's order.", "The formation energy is relative to fcc Ca, fcc Pd (ferromagnetic in r²SCAN, unlike the real metal; the moments lower that metal by about 10 meV per Pd atom) and tetragonal In.", "Our list of phases has no other structure of this formula, so none was compared."], "structure": {"cell": {"a": 4.37, "c": 14.613}, "sites": [["Ca", "2a", 0, 0, 0], ["Pd", "2b", 0, 0, 0.5], ["Pd", "8g", 0, 0.5, 0.1342], ["In", "4e", 0, 0, 0.2535]], "relaxed_in": "r²SCAN", "before_relaxation": {"source": "a calculated one from the Alexandria database", "space_group": "I4/mmm", "cell": {"a": 4.418, "c": 14.701}, "sites": [["Ca", "2a", 0, 0, 0], ["Pd", "2b", 0, 0, 0.5], ["Pd", "8g", 0, 0.5, 0.1337], ["In", "4e", 0, 0, 0.253]]}}, "values": {"formation_energy_eV_per_atom": -0.578, "energy_above_hull_meV_per_atom": 62, "cohesive_energy_eV_per_atom": 4.0, "band_gap_eV": 0.0, "states_at_fermi_level_per_eV_per_atom": 0.36, "unenhanced_sommerfeld_coefficient_mJ_per_K2_per_mol_of_atoms": 0.84, "density_g_per_cm3": 9.54, "volume_Å3_per_atom": 17.44, "magnetic_order": "none", "dimensions_of_bonding": 3, "is_polar": false, "nearest_neighbours_Å": {"Pd–In": 2.73, "Ca–Pd": 2.94, "Pd–Pd": 2.94}, "neighbours": {"Ca": "12 Pd (8 at 2.94 and 4 at 3.09 Å) [cuboctahedron]", "Pd1": "8 Pd at 2.94 Å and 4 Ca at 3.09 Å [cuboctahedron]", "Pd2": "4 In (2 at 2.73 and 2 at 2.80 Å), 2 Ca at 2.94 Å and 6 Pd (2 at 2.94 and 4 at 3.09 Å)", "In": "8 Pd (4 at 2.73 and 4 at 2.80 Å) and 4 In at 3.09 Å [distorted cuboctahedron]"}, "shortest_distances_of_other_pairs_Å": {"Ca–In": 3.7}, "lowest_mixture_of_other_formulas": [{"formula": "Pd2In", "space_group": "Pnma", "share_of_atoms": 0.5, "formation_energy_eV_per_atom": -0.566, "structure_is_from": "the Materials Project"}, {"formula": "CaPd2", "space_group": "Fd-3m", "share_of_atoms": 0.25, "formation_energy_eV_per_atom": -0.716, "structure_is_from": "the Materials Project"}, {"formula": "CaPd3In2", "space_group": "P6mm", "share_of_atoms": 0.25, "formation_energy_eV_per_atom": -0.715, "structure_is_from": "our own calculations"}], "energy_above_that_mixture_meV_per_atom": 62}, "notes_on_the_results": {"notes": ["No lower state came from starting with parallel spins."]}, "run_times": {"relaxation_and_ground_state": ["The learned potential PET-MAD, first guess at the structure, which DFT may not use (8 atoms): 10 s on 4 vCPUs (AMD EPYC).", "r²SCAN single point, 5 runs (8 atoms): from 5 s (64 k-points, spin-polarised) to 11 s (243 k-points, spin-polarised, light settings) on 4 vCPUs, summing to 39 s.", "r²SCAN relaxation (8 atoms, 288 k-points, 8 steps): 13 s on 4 vCPUs (AMD EPYC).", "r²SCAN single point with band energies (8 atoms, 400 k-points, bands at 172 k-points): 9 s on 16 vCPUs (AMD EPYC).", "Together these used 6.5 vCPU-minutes."]}}